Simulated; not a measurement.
{"formula": "Sr2RhPdBi2", "space_group": "Ibam", "property": "magnetic ground state among collinear orders", "method": {"name": "r²SCAN+rVV10", "program": "dft", "known_error": "On metals with no moment on V to Ni or in an f shell in our tests, it told rightly whether a magnet has a net moment or is an antiferromagnet in 4 of 7, gave moments to 7 of 18 that have no magnetic order, and made weak magnets' moments several times too large. Its competing phases and elements may have used any of our builds. Put on one zero, their energies agreed within 0.13 meV per atom in nine of ten, but about one magnetic run in fifty ended in another state."}, "notes": ["The moments are spins alone, and a site's is that within a sphere whose radius is about 0.4 of its atom's shortest bond.", "The values with spin–orbit coupling rest on a further run, with no atom moved and the spins started along c. All the others leave it out.", "The magnetic orders were compared without spin–orbit coupling, which is strong on Rh, and can change which is lowest."], "caution": "Some of these results are doubtful; see the notes after them.", "structure": {"cell": {"a": 6.773, "b": 14.535, "c": 6.651}, "sites": [["Sr", "8j", 0.2465, 0.3492, 0], ["Rh", "4a", 0, 0, 0.25], ["Pd", "4b", 0.5, 0, 0.25], ["Bi", "8j", 0.2426, 0.1036, 0]], "relaxed_in": "r²SCAN+rVV10", "starting_structure": "a calculated one from the Alexandria database"}, "values": {"magnetic_order": "antiferromagnetic", "kind_of_order_is_decided_in_this_method": true, "net_moment_μB_per_formula_unit": 0.0, "site_moments_μB": {"Rh": [0.45, -0.45]}, "with_spin_orbit": {"sizes_of_spin_moments_μB": {"Rh": 0.46}}, "without_it_on_the_same_k_points": {"sizes_of_spin_moments_μB": {"Rh": 0.45}}, "list_of_orders": [{"order": "the ground state's order (spins opposed in all of the Rh–Rh pairs at 6.77 Å and half at 8.02 Å)", "energy_meV_per_magnetic_atom": -7.2}, {"order": "spins opposed in none of the Rh–Rh pairs at 6.77 Å and all at 8.02 Å", "energy_meV_per_magnetic_atom": -1.3}, {"order": "parallel spins", "energy_meV_per_magnetic_atom": 0}, {"order": "no moments", "energy_meV_per_magnetic_atom": 15.8}]}, "ground_state": {"method": "r²SCAN+rVV10", "program": "dft", "energy_above_hull_meV_per_atom": 111}, "notes_on_the_results": {"notes": ["By their coarse meshes of k-points, the list's energies can be several meV off.", "Spins are parallel out to 6.65 Å, and opposed in all of the Rh–Rh pairs at 6.77 Å and in all at 7.55 Å. The spins form alternating (110) layers, 6.1 Å apart. DFT often gives a metal weak moments that the real one lacks, so this one's may not be real.", "This is the lowest state found from nine collinear starts. The list's distances and energies, per Rh, are from rougher runs with fewer k-points, on the structure relaxed from parallel spins. With the full k-points, and relaxed only where that promised a gain, this state lies 6.6 meV per Rh below parallel spins. Relaxing this order promised next to no gain, so its structure is the one to which the parallel start relaxed."]}}